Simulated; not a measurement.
{"formula": "TaVO4", "space_group": "I4_1md", "property": "surface energy and band edges", "of": {"face": "(2 1 1)", "terminations": ["O, with Ta at 0.15 Å beneath it as cut", "O, with V at 0.38 Å, O at 0.75 Å, O at 0.89 Å and V at 1.05 Å beneath it as cut"]}, "method": {"name": "r²SCAN+U (U = 1 eV on V) on a slab", "program": "dft"}, "notes": ["The cut parts a slightly buckled plane of atoms, and a face that ends in the whole plane can have very different values.", "The cut breaks 10.0 V–O (1.98 to 2.04 Å) and 6.0 Ta–O (2.00 to 2.03 Å) bonds per nm², for the two new faces together.", "The slab's two sides differ, so its energy and stress are their means, and any pair of numbers is in the order of the terminations.", "With a U, the d or f electrons at a face may have several states, and no other was sought.", "The slab is bare and stoichiometric. A learned potential (PET-OMat) chose its cut.", "The values leave out spin–orbit coupling.", "The remaining notes are on the crystal's structure and ground state.", "In our tests on oxides, the gap in r²SCAN with a U missed measured ones by 0.5 eV on average, and was about as often too wide as too narrow.", "r²SCAN+U can choose the wrong magnetic order, or give one to a crystal that really has none."], "caution": "Some of these results are doubtful; see the notes after them.", "values": {"mean_surface_energy_J_per_m2": null, "ionisation_energy_eV": null, "electron_affinity_eV": null}, "structure": {"cell": {"a": 6.614, "c": 6.091}, "sites": [["Ta", "4a", 0, 0, 0], ["V", "4a", 0, 0, 0.4883], ["O", "8b", 0, 0.2991, 0.4809], ["O", "8b", 0, 0.3022, 0.9947]], "relaxed_in": "r²SCAN+U (U = 1 eV on V)", "starting_structure": "a calculated one from the Materials Project", "slab": {"atoms": 72, "thickness_A": 16.0, "surface_cell": {"a": 5.58, "b": 8.99, "gamma": 93.8}}}, "ground_state": {"method": "r²SCAN+U", "program": "dft", "energy_above_hull_meV_per_atom": 0, "magnetic_order": "ferromagnetic"}, "notes_on_the_results": {"notes": ["As cut, the slab has an electric field inside, from a polar cut or from charge that passes between its sides, and it wasn't relaxed. Another termination of this face needn't have one. Such a field tilts a slab's levels, and makes its energy depend on its thickness. So its figures are unreliable, and none is given as a value."], "on_the_method": {"known_error": "None applies, since it gives no value."}}, "run_times": {"this_property": ["The learned potential PET-OMat, first guess at the structure, which DFT may not use (12 atoms): 10 s on 4 vCPUs (AMD EPYC).", "The learned potential PET-OMat, screening and relaxations of candidate slabs, 4 runs (at most 96 atoms): from 68 s (1 face) to 4.3 min (13 faces) on 16 vCPUs, summing to 9.2 min.", "r²SCAN+U relaxation in a fixed cell, 7 runs (spin-polarised): from 22 s (12 atoms, 96 k-points, 5 steps) to 3.9 min (72 atoms, 16 k-points, cell with vacuum, 7 steps) on 16 vCPUs (AMD EPYC), summing to 11 min.", "r²SCAN+U single point, 5 runs (12 atoms, spin-polarised): from 14 s (128 k-points) to 47 s (275 k-points) on 4 vCPUs (AMD EPYC), summing to 2.1 min.", "r²SCAN+U single point, 10 runs (spin-polarised): from 20 s (36 atoms, 9 k-points, cell with vacuum) to 10 min (96 atoms, 8 k-points, cell with vacuum) on 16 vCPUs (AMD EPYC), summing to 24 min.", "r²SCAN+U single point, 2 runs (spin-polarised, cell with vacuum): 9.2 min (72 atoms, 70 k-points) and 21 min (96 atoms, 45 k-points) on 32 vCPUs (AMD EPYC).", "r²SCAN+U single point with band energies, 2 runs (spin-polarised, cell with vacuum): 2.9 min (60 atoms, 16 k-points, bands at 38 k-points) and 3.8 min (72 atoms, 25 k-points, bands at 20 k-points) on 16 vCPUs (AMD EPYC).", "r²SCAN+U single point with band energies (12 atoms, 4×4×4 k-mesh, bands at 1 k-point, spin-polarised): 10 s on 4 vCPUs (AMD EPYC).", "HSE06 single point with band energies (12 atoms, 4×4×4 k-mesh, bands at 7 k-points, spin-polarised): 40 s on 16 vCPUs (Intel Xeon).", "HSE06 single point, 2 runs (9 k-points, spin-polarised, cell with vacuum): 16 min (36 atoms) and 37 min (48 atoms) on 16 vCPUs (AMD EPYC).", "Together these used 44 vCPU-hours.", "These runs were for 4 cuts of its faces together."]}}